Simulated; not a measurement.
{"property": "adsorption energy beyond DFT", "adsorbate": "H2S", "adsorbate_name": "hydrogen sulfide", "adsorbate_formula": "H2S", "surface": "a free monolayer of MoS₂", "series": ["Adsorption of the hydrides of Si, P, S and Cl on a free monolayer of MoS₂, changing the element", "Adsorption of the hydrides of group 16 on a free monolayer of MoS₂, changing the element", "Adsorption of H2S and the thiols, RSH, on a free monolayer of MoS₂, changing the group R", "Adsorption of H2S on layered materials, changing the material"], "definition": "The energy of the slab with one adsorbate, less those of the relaxed clean slab and the free adsorbate, so that a negative one means binding. It has no zero-point, thermal or spin–orbit term.", "slab": "The sheet has the bulk crystal's lattice, and one atom is held so that it can't drift. Its cell has 32 S and 16 Mo, and one adsorbate on one side, which is 0.72 per nm².", "structures": "A value beyond DFT is from single points in our DFT code on r²SCAN+rVV10's lattice and structures, and not at its own minimum. The structure with the adsorbate is the lowest found in which it stays whole, from poses that learned potentials proposed. No atom of it is within bonding distance of the surface, and it has no ordinary hydrogen bond.", "methods": {"RPA": "Exact exchange and the RPA's correlation on PBEsol's orbitals, with PAW, cutoffs of 570 eV for the orbitals and 200 eV for the response, and our DFT code's own corrections for that cutoff and for the mesh. It takes the whole slab, without spin, in a cell 18 Å high, with the k-point (0.5, 0.5), and the free adsorbate in a box. rSE adds renormalised single excitations.", "the functionals": "Plane-wave PAW DFT in our DFT code, with a dipole correction and Gaussian smearing of 0.01 eV, extrapolated to none. r²SCAN+rVV10 relaxed the slabs at a cutoff of 570 eV with a shifted 2×2 mesh. rev-vdW-DF2, RPBE-D3, HSE06-D3 and ωB97M-V are self-consistent single points on those structures, at 510 eV (570 for ωB97M-V). D3 is the dftd3 library's, with zero damping for RPBE and Becke–Johnson damping for HSE06. VASP 6.6.1 repeated the main single points at 600 eV, from two starts of the spins and with a free moment. The free adsorbate is in a box, at Γ. Our DFT code's cutoffs are the middle of a smooth edge, and its single points have its search for lower electronic states. The slab's runs have no spin, and that with the adsorbate was tested for a magnetic state."}, "known_errors": {"beyond DFT": "This sort of face and adsorbate is unchecked against measurements. In 76 adsorptions on covalent faces, mostly weak ones (with a median of 0.4 eV), correcting a cluster to CCSD(T) moved RPA+rSE by 0.03 eV (6%) on average, and the RPA alone lay 0.09 eV (17%) from the result. In tests of convergence alone, a finer mesh or a higher response cutoff moved the RPA by 0.01 eV (1%) on average.", "the functionals": "Against 9 measured energies of hydrocarbons, N₂ and CO on graphite or graphene, r²SCAN+rVV10 passed our check. It missed them by 0.01 eV on average (3% of their mean), and changes between like cases by 0.02 eV (7%). The other methods' errors in the energies were 6% in rev-vdW-DF2 and 6% in RPBE-D3. None of those adsorbates had S, so this case counts as unchecked. In 76 adsorptions of molecules on silicon and, less often, its oxide and nitride, mostly weak ones, the mean differences from our values corrected to CCSD(T) were 8% (0.05 eV) for r²SCAN+rVV10, 10% for rev-vdW-DF2, 12% for ωB97M-V, 15% for RPBE-D3 and 17% for HSE06-D3. In 70 random cases, two searches that were at least as thorough as this one differed by over 0.05 eV in five (by up to 1.2 eV, or about 50%), and in a sixth only one of them found a minimum with the molecule whole. So a lower structure is missed in a few per cent or more. In 25 cases, 1.3 to 2 times the area moved the energy by 0.02 eV on average (1%), and 0.19 at most. In 27 cases on nine crystalline faces, a slab half as thick again moved it by 0.01 eV on average (1%) and 0.08 at most, but on rutile TiO₂(110) the thickness moved it by up to 0.3 eV (12%)."}, "adsorption_energy_eV": {"RPA+rSE": -0.17, "RPA": -0.11, "r²SCAN+rVV10": -0.16, "rev-vdW-DF2": -0.17, "RPBE-D3": -0.18, "HSE06-D3": -0.25, "ωB97M-V": -0.19}, "agreement": "All the methods agree on the sign.", "parts_of_RPA+rSE_eV": {"without_correlation": 0.23, "RPA_correlation": -0.34, "single_excitations": -0.06}, "structure": {"about": "In Å, from the slab's nearest atom, with z along the outward normal.", "cell_ang": [[12.693, 0.0, 0.0], [-6.346, 10.992, 0.0], [0.0, 0.0, 20.0]], "adsorbate": ["S -1.59 -0.91 3.32", "H -1.34 0.35 2.95", "H -0.36 -1.31 2.96"], "nearest_atoms_of_the_slab": ["S 0.00 0.00 0.00", "S -3.18 0.00 0.00", "S -1.59 -2.76 0.00", "S -1.59 2.75 0.00", "S 1.58 -2.75 0.01", "Mo -1.59 0.91 -1.55", "Mo -0.01 -1.83 -1.55", "S 3.17 0.00 0.00", "S 1.58 2.75 0.00", "S -4.76 -2.75 0.01"]}, "run_times": ["the RPA on PBEsol's orbitals, in our DFT code, 3 runs (3 to 51 atoms): 19 to 47 s each on one H200."]}